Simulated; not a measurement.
{"formula": "RaBi6O4(PO4)4", "space_group": "P-1", "property": "electric field gradients and quadrupole couplings", "method": {"name": "r²SCAN", "program": "dft", "known_error": "In our tests on 74 crystals, 83 quadrupole couplings of various elements lay typically 10% from the measured ones, and within 25% four times in five, though small ones can be far off."}, "notes": ["The gradients are for atoms at rest. Vzz is the tensor's principal value of largest size. A coupling is the size of eQVzz/h, for the isotope's tabulated quadrupole moment Q (Stone, IAEA, INDC(NDS)-0833, 2021, and for Bi arXiv:2503.19488). A site's number counts its element's sites in the structure's order. The gradients are calculated with harder PAW data than usual, which can change the gradients at elements other than Bi by about a tenth.", "Spin–orbit coupling is left out, which can move the gradients at and beside Bi. In our tests it moved some heavy elements' by next to nothing, and Bi's in Bi₂Se₃ by over half.", "The remaining notes are on the crystal's structure and ground state.", "Nearly all the compounds of Ra from which the hull is built are copies of like elements' compounds, so a missing competing phase is likelier than usual.", "With spin–orbit coupling a gap in r²SCAN is usually too narrow, so it needn't be nearer the real one than the gap without."], "caution": "Some of these results are doubtful; see the notes after them.", "structure": {"cell": {"a": 7.136, "b": 7.709, "c": 9.208, "alpha": 107.93, "beta": 92.18, "gamma": 111.65}, "sites": [["Ra", "1a", 0, 0, 0], ["Bi", "2i", 0.206, 0.6916, 0.6682], ["Bi", "2i", 0.3241, 0.114, 0.5084], ["Bi", "2i", 0.4357, 0.7888, 0.0801], ["P", "2i", 0.0432, 0.2744, 0.7524], ["P", "2i", 0.3577, 0.4127, 0.266], ["O", "2i", 0.0387, 0.7734, 0.4193], ["O", "2i", 0.1349, 0.8152, 0.1669], ["O", "2i", 0.1446, 0.2953, 0.2926], ["O", "2i", 0.1529, 0.5023, 0.833], ["O", "2i", 0.1925, 0.1706, 0.7554], ["O", "2i", 0.3348, 0.9007, 0.8985], ["O", "2i", 0.3689, 0.3432, 0.092], ["O", "2i", 0.4022, 0.6368, 0.3229], ["O", "2i", 0.4387, 0.9654, 0.6313], ["O", "2i", 0.4834, 0.6249, 0.6424]], "relaxed_in": "r²SCAN", "starting_structure": "a guess, made by putting other elements into another crystal's structure, with its cell estimated from like compounds, by learned potentials and a fit to DFT's volumes"}, "values": {"sites": {"Ra": {"Vzz_1e21_V_per_m2": -9.69, "asymmetry": 0.8}, "Bi1": {"Vzz_1e21_V_per_m2": -53.9, "asymmetry": 0.47, "Vzz_axis": "at 19° to its shortest bond (to O)", "isotope": "209Bi", "quadrupole_coupling_size_MHz": 550, "highest_NQR_line_MHz": 90.0}, "Bi2": {"Vzz_1e21_V_per_m2": -51.6, "asymmetry": 0.09, "Vzz_axis": "at 16° to its shortest bond (to O)", "isotope": "209Bi", "quadrupole_coupling_size_MHz": 527, "highest_NQR_line_MHz": 87.8}, "Bi3": {"Vzz_1e21_V_per_m2": -30.1, "asymmetry": 0.16, "Vzz_axis": "at 31° to its shortest bond (to O)", "isotope": "209Bi", "quadrupole_coupling_size_MHz": 307, "highest_NQR_line_MHz": 51.1}, "P1": {"Vzz_1e21_V_per_m2": -0.41, "asymmetry": 0.61}, "P2": {"Vzz_1e21_V_per_m2": 1.38, "asymmetry": 0.71}, "O1": {"Vzz_1e21_V_per_m2": 7.55, "asymmetry": 0.55, "isotope": "17O", "quadrupole_coupling_size_MHz": 4.68, "highest_NQR_line_MHz": 1.33}, "O2": {"Vzz_1e21_V_per_m2": 9.47, "asymmetry": 0.1, "isotope": "17O", "quadrupole_coupling_size_MHz": 5.86, "highest_NQR_line_MHz": 1.76}, "O3": {"Vzz_1e21_V_per_m2": 8.51, "asymmetry": 0.11, "isotope": "17O", "quadrupole_coupling_size_MHz": 5.27, "highest_NQR_line_MHz": 1.58}, "O4": {"Vzz_1e21_V_per_m2": 8.27, "asymmetry": 0.67, "isotope": "17O", "quadrupole_coupling_size_MHz": 5.12, "highest_NQR_line_MHz": 1.43}, "O5": {"Vzz_1e21_V_per_m2": 8.06, "asymmetry": 0.48, "isotope": "17O", "quadrupole_coupling_size_MHz": 4.99, "highest_NQR_line_MHz": 1.44}, "O6": {"Vzz_1e21_V_per_m2": -6.62, "asymmetry": 0.44, "isotope": "17O", "quadrupole_coupling_size_MHz": 4.1, "highest_NQR_line_MHz": 1.19}, "O7": {"Vzz_1e21_V_per_m2": 8.75, "asymmetry": 0.22, "isotope": "17O", "quadrupole_coupling_size_MHz": 5.41, "highest_NQR_line_MHz": 1.61}, "O8": {"Vzz_1e21_V_per_m2": 8.52, "asymmetry": 0.48, "isotope": "17O", "quadrupole_coupling_size_MHz": 5.28, "highest_NQR_line_MHz": 1.52}, "O9": {"Vzz_1e21_V_per_m2": -3.27, "asymmetry": 0.68, "isotope": "17O", "quadrupole_coupling_size_MHz": 2.03, "highest_NQR_line_MHz": 0.565}, "O10": {"Vzz_1e21_V_per_m2": 9.72, "asymmetry": 0.27, "isotope": "17O", "quadrupole_coupling_size_MHz": 6.02, "highest_NQR_line_MHz": 1.78}}}, "ground_state": {"method": "r²SCAN", "program": "dft", "energy_above_hull_meV_per_atom": 0, "magnetic_order": "none"}, "notes_on_the_results": {"notes": ["By Löwdin's projections, Bi1's p orbital along the axis of Vzz holds 0.62 electrons, and the two across it 0.47 each on average; Bi2's p orbital along the axis of Vzz holds 0.60 electrons, and the two across it 0.48 each on average; Bi3's p orbital along the axis of Vzz holds 0.52 electrons, and the two across it 0.46 each on average. These counts move charge from anions to cations, so they compare only between sites with like neighbours, and to about 0.03 electron. In our tests an imbalance of under 0.2 electron followed the gradient poorly.", "Where the asymmetry is near 1, Vzz's sign and axis say little.", "The remaining notes are on the crystal's structure and ground state.", "Without spin–orbit coupling, a wide gap in r²SCAN of an oxide of Bi is typically within about 10% of the measured edge of absorption."]}, "run_times": {"this_property": ["r²SCAN single point with electric field gradients (31 atoms, 100 k-points, 800 eV cutoff): 62 s on 16 vCPUs (Intel Xeon).", "r²SCAN single point (31 atoms, 100 k-points): 46 s on 16 vCPUs (Intel Xeon).", "Together these used 29 vCPU-minutes."]}}